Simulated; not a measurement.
{"formula": "Rb3TlTe2O8", "space_group": "P-3m1", "property": "band gap", "method": {"name": "HSE06, without phonons or spin–orbit coupling, but for the values that name the coupling", "program": "dft", "known_error": "In our tests on 150 semiconductors to which it gave 1 to 4 eV, HSE06 missed the measured gap by 0.3 eV on average, and was up to about 1 eV too narrow in ionic ones."}, "notes": ["The change that spin–orbit coupling makes to the gap is from HSE06 made self-consistent with it."], "structure": {"cell": {"a": 6.411, "c": 8.219}, "sites": [["Rb", "1a", 0, 0, 0], ["Rb", "2d", "1/3", "2/3", 0.3444], ["Tl", "1b", 0, 0, 0.5], ["Te", "2d", "1/3", "2/3", 0.8015], ["O", "2d", "1/3", "2/3", 0.0219], ["O", "6i", 0.1806, 0.8194, 0.7176]], "relaxed_in": "r²SCAN", "starting_structure": "a calculated one from the Alexandria database"}, "values": {"band_gap_eV": 3.46, "gap_type": "indirect", "valence_top_at": "K", "conduction_bottom_at": "A", "least_direct_gap_eV": 3.98, "least_direct_gap_at": "M", "band_gap_with_spin_orbit_eV": 3.41, "least_direct_gap_with_spin_orbit_eV": 3.94}, "ground_state": {"method": "r²SCAN", "program": "dft", "energy_above_hull_meV_per_atom": 36, "band_gap_eV": 2.73, "band_gap_with_spin_orbit_eV": 2.69, "magnetic_order": "none"}, "run_times": {"this_property": ["HSE06 single point with band energies, 2 runs (14 atoms): 15 s (18 k-points, bands at 1 k-point) and 28 s (36 k-points, bands at 3 k-points) on 16 vCPUs (Intel Xeon).", "HSE06+SOC single point with band energies (14 atoms, 18 k-points, bands at 1 k-point): 31 s on 16 vCPUs (AMD EPYC).", "Together these used 20 vCPU-minutes."]}}